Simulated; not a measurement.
{"formula": "Ba7In2SbN2", "space_group": "Cmmm", "property": "electric field gradients and quadrupole couplings", "method": {"name": "r²SCAN+rVV10", "program": "dft", "known_error": "In our tests on 74 crystals, none a known magnet or with a U, 83 quadrupole couplings lay typically 10% from the measured ones, but small ones can be far off, and in four salts with nearly degenerate d orbitals Fe's Mössbauer splittings were mostly 1.6 to 3 times too large."}, "notes": ["The gradients are for atoms at rest. Vzz is the tensor's principal value of largest size. A coupling is the size of eQVzz/h, for the isotope's tabulated quadrupole moment Q (Stone, IAEA, INDC(NDS)-0833, 2021). A site's number counts its element's sites in the structure's order.", "Spin–orbit coupling is left out, which can move the gradients at and beside In and Sb. In our tests it moved some heavy elements' by next to nothing, and Bi's in Bi₂Se₃ by over half.", "The gradients are those of the magnetic state, whose order, uneven filling of the orbitals or slight distortion can give a site a gradient or an asymmetry that the structure's symmetry forbids. Where it makes a site's atoms differ, the largest is given. An NQR line leaves out the hyperfine field of that order, which would split it."], "caution": "Some of these results are doubtful; see the notes after them.", "values": {"sites": {"Ba1": {"Vzz_1e21_V_per_m2": -28.5, "asymmetry": 0.37, "isotope": "137Ba", "quadrupole_coupling_size_MHz": 163, "highest_NQR_line_MHz": 83.3}, "Ba2": {"Vzz_1e21_V_per_m2": -10.9, "asymmetry": 0.73, "isotope": "137Ba", "quadrupole_coupling_size_MHz": 61.9, "highest_NQR_line_MHz": 33.6}, "Ba3": {"Vzz_1e21_V_per_m2": -30.5, "asymmetry": 0.05, "isotope": "137Ba", "quadrupole_coupling_size_MHz": 174, "highest_NQR_line_MHz": 87.1}, "Ba4": {"Vzz_1e21_V_per_m2": -27.3, "asymmetry": 0.08, "isotope": "137Ba", "quadrupole_coupling_size_MHz": 156, "highest_NQR_line_MHz": 78.1}, "In": {"Vzz_1e21_V_per_m2": -4.08, "asymmetry": 0.86, "isotope": "115In", "quadrupole_coupling_size_MHz": 76.1, "highest_NQR_line_MHz": 11.9}, "Sb": {"Vzz_1e21_V_per_m2": -0.61, "asymmetry": 0.45, "Vzz_axis": "along b", "isotope": "121Sb", "quadrupole_coupling_size_MHz": 8.07, "highest_NQR_line_MHz": 2.33}, "N": {"Vzz_1e21_V_per_m2": 0.69, "asymmetry": 0.15, "isotope": "14N", "quadrupole_coupling_size_MHz": 0.34, "highest_NQR_line_MHz": 0.268}}}, "structure": {"cell": {"a": 5.403, "b": 26.563, "c": 5.582}, "sites": [["Ba", "2a", 0, 0, 0], ["Ba", "4i", 0, 0.2013, 0], ["Ba", "4i", 0, 0.4041, 0], ["Ba", "4j", 0, 0.1098, 0.5], ["In", "4j", 0, 0.2888, 0.5], ["Sb", "2c", 0.5, 0, 0.5], ["N", "4i", 0, 0.1048, 0]], "relaxed_in": "r²SCAN+rVV10", "starting_structure": "a calculated one, made by putting other elements into a structure from the Materials Project or the Crystallography Open Database and relaxing it with the learned potential PET-OMat"}, "ground_state": {"method": "r²SCAN+rVV10", "program": "dft", "energy_above_hull_meV_per_atom": 38, "magnetic_order": "ferromagnetic", "kind_of_order_is_decided_in_this_method": false}, "notes_on_the_results": {"notes": ["By Löwdin's projections, Sb's p orbital along the axis of Vzz holds 1.31 electrons, and the two across it 1.31 each on average. These counts move charge from anions to cations, so they compare only between sites with like neighbours, and to about 0.03 electron. In our tests an imbalance of under 0.2 electron followed the gradient poorly.", "At Ba1, Ba2, Ba3, Ba4, In and N, a coarser mesh of k-points may change the gradient by up to a quarter, or by 0.04 × 10²¹ V/m² where it is small.", "Where the asymmetry is near 1, Vzz's sign and axis say little.", "The remaining notes are on the crystal's structure and ground state.", "The magnetic order is undecided, since a rougher run with opposed spins, which are slight within the atomic spheres, ended near or below parallel spins and wasn't followed up. DFT often gives a metal weak moments that the real one lacks, so this one's may not be real."]}, "run_times": {"this_property": ["r²SCAN+rVV10 single point with electric field gradients, 2 runs (12 atoms, spin-polarised): 47 s (270 k-points) and 83 s (480 k-points) on 16 vCPUs (AMD EPYC).", "r²SCAN+rVV10 single point (12 atoms, 270 k-points, spin-polarised): 61 s on 16 vCPUs (AMD EPYC).", "Together these used 51 vCPU-minutes."]}}